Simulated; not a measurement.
{"formula": "Zn3CoO4", "space_group": "Pmn2_1", "property": "magnetic ordering temperature, exchange couplings and magnons", "method": {"name": "r²SCAN+U (U = 2.3 eV on Co) fit to collinear orders' energies, with a classical Monte Carlo", "program": "The DFT code and UppASD 6.0.2", "known_error": "On oxides and fluorides with a U it was mostly too low, and came within a quarter of the measured ordering temperature for 7 of 9 in our first test but only 1 of 11 in a second, where it gave 0.1 to 2 times the measured one, and it was far too high for a ferromagnetic iodide."}, "notes": ["The couplings are from the energies of collinear orders, with the relaxed crystal held. 21 runs were made, in cells of up to 32 atoms. The k-meshes have 24 to 48 points.", "The Curie–Weiss temperature is much rougher than an ordering temperature, and can have the wrong sign where couplings compete.", "A coupling's neighbours are the number of such pairs that an atom of its first site has, on average.", "With the same couplings, quantum spins S would have mean-field and Curie–Weiss temperatures (S + 1)/S times as large as these classical ones.", "With a U the couplings and magnons may still be too strong. Classical spins order too low, which can hide that in the temperature.", "The remaining notes are on the crystal's structure and ground state.", "In our tests on oxides, the gap in r²SCAN with a U missed measured ones by 0.5 eV on average, and was about as often too wide as too narrow.", "r²SCAN+U can choose the wrong magnetic order, or give one to a crystal that really has none."], "structure": {"cell": {"a": 6.484, "b": 5.616, "c": 5.215}, "sites": [["Zn", "2a", 0, 0.1677, 0], ["Zn", "4b", 0.2501, 0.3337, 0.4998], ["Co", "2a", 0, 0.8337, 0.4998], ["O", "2a", 0, 0.169, 0.3793], ["O", "2a", 0, 0.834, 0.8829], ["O", "4b", 0.2513, 0.6658, 0.379]], "relaxed_in": "r²SCAN+U (U = 2.3 eV on Co)", "starting_structure": "a calculated one from the Alexandria database"}, "values": {"neel_temperature_K": 3.7, "mean_field_temperature_K": 5.1, "curie_weiss_temperature_K": -1.3, "model_keeps_the_order": true, "magnon_bandwidth_meV": 1.2, "fastest_magnon_speed_km_per_s": 0.5, "mean_spins_with_what_they_induce_μB": {"Co": 3.0}, "chief_couplings": [{"pair": "Co–Co", "distance_Å": 4.56, "neighbours": 4, "spins": "half opposed", "J_meV": 0.01}, {"pair": "Co–Co", "distance_Å": 5.22, "neighbours": 2, "spins": "opposed", "J_meV": -0.19}, {"pair": "Co–Co", "distance_Å": 5.6, "neighbours": 4, "spins": "half opposed", "J_meV": 0.08}, {"pair": "Co–Co", "distance_Å": 5.62, "neighbours": 2, "spins": "parallel", "J_meV": 0.17}, {"pair": "Co–Co", "distance_Å": 6.48, "neighbours": 2, "spins": "opposed", "J_meV": -0.26}, {"pair": "Co–Co", "distance_Å": 7.66, "neighbours": 2, "spins": "opposed", "J_meV": -0.02}, {"pair": "Co–Co", "distance_Å": 8.32, "neighbours": 4, "spins": "parallel", "J_meV": -0.01}, {"pair": "Co–Co", "distance_Å": 8.58, "neighbours": 4, "spins": "opposed", "J_meV": -0.01}]}, "ground_state": {"method": "r²SCAN+U", "program": "dft", "energy_above_hull_meV_per_atom": 5, "magnetic_order": "antiferromagnetic"}, "notes_on_the_results": {"notes": ["They are fitted to E = −Σ J e·e over pairs of unit vectors, so a positive J favours parallel spins. There are 8 couplings, out to 8.6 Å, which take in those of longer bonds. The fit has no separate term for 2 bonds within that reach, the shortest at 7.66 Å, so their couplings are either missing or taken in by others. The fit misses the energies by 0.01 meV per spin, where those energies span 1.4 meV per spin.", "All of one atom's couplings add up to: Co +1.33 meV. In such a sum each counts as positive where it favours this order. In the model, parallel spins lie 0.84 meV per spin above this order, with the structure held.", "In the model this order is stable against every small turn, so no spiral, canting or other order lies lower.", "The magnons are from linear spin-wave theory without anisotropy. The lowest branch's long waves travel at up to 0.45 km/s. Another branch, with little or no gap, reaches 0.50 km/s, by the same theory in our own scripts. The second is taken as the magnons' speed."]}, "run_times": {"this_property": ["r²SCAN+U single point, 10 runs (32 atoms, spin-polarised): from 12 s to 20 s (both of those: 24 k-points) on 16 vCPUs (AMD EPYC), summing to 2.7 min.", "r²SCAN+U single point, 11 runs (spin-polarised): from 22 s (16 atoms, 48 k-points) to 57 s (32 atoms, 24 k-points) on 4 vCPUs (AMD EPYC), summing to 8.0 min.", "UppASD, classical Heisenberg Monte Carlo temperature scan with the model's ground state and spin waves (4 spins and 48 couplings per cell, supercells of some thousands of spins): 27 s on 16 vCPUs (AMD EPYC).", "Together these used 83 vCPU-minutes."]}}